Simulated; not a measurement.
{"material": "amorphous Mg₀.₇La₀.₃O₁.₁₅ on GaN", "family": "amorphous insulators on GaN and silicon carbide", "design": {"channel": "GaN", "host": "Mg", "guest": "La", "share": 0.3, "nitrogen": 0}, "what": "one periodic stack of amorphous Mg₀.₇La₀.₃O₁.₁₅ and GaN(0001), with two interfaces", "formula": "Ga120La16Mg38H18N120O71", "method": "Quenched from the melt with the learned potential PET-MAD, and partly relaxed in r²SCAN with the channel's inner planes held. The barriers use this stack's line-up, HSE06 edges for the channel, and dielectric-dependent PBE0 edges for the vibrating glass. The channel is two mirrored halves, whose backs are capped with hydrogen and face each other across a gap.", "check_against_measurements": {"summary": "Barriers for holes were compared with 18 photoemission values from three groups, mostly of simple oxides on GaN. A change of insulator within one group's values was 0.63 eV off, against 1.03 eV for predicting no change, but among the metal oxides alone it was hardly better than predicting no change. Barriers for electrons failed the same check (1.6 eV off, no better than no change), and oxynitrides, the interface's own dipole and the other properties are unchecked.", "properties": {"barrier for holes": {"bar": "missed, with an error in a change of 0.63 eV, where 0.5 was allowed and predicting no change gives 1.03", "least_change_taken_as_resolved": "0.65 eV"}}, "failed": {"barrier for electrons": "an error in a change of 1.63 eV, against a bar of 0.50 and 1.60 for predicting no change"}}, "known_limit": "Against 12 measured cases on GaN and SiC, ten of this method's conduction edges were within about 0.8 eV, as often high as low. MgO's was about 3 eV too low, and that of an oxide of Al and Ti 1.5 eV too high. So a change in the barrier for electrons between insulators was no better than predicting none.", "caveats": ["By our own rule, a cell is partly crystallised if its cations' strongest Bragg peak is over half a perfect crystal's. Glassy ones have 0.15 to 0.4 of it, and some lie between.", "The hybrid's gaps of these glasses can miss those of real films by about 2 eV either way. Silica's is 9.9 eV against a measured 8.9 (Afanas'ev and Stesmans, 2000), and MgO's barriers on GaN are 2.3 eV for holes and 0.1 for electrons, against a measured 1.2 and 2.8 (Supardan and colleagues, 2019)."], "why_null": "On GaN, this method put the conduction edge about 3 eV too low for MgO, and 1.5 eV too high for an oxide of Al and Ti, so it gives no barrier for electrons for insulators like those.", "against_photoemission": "This very pair wasn't compared. In the check's MgO on GaN, the insulator's conduction edge over the channel's valence edge is 2.91 eV below one group's measured value, and the barrier for holes is 1.12 eV above one group's measured value. This design may miss by another amount.", "quench_ps": 13.8, "partly_crystallised": false, "strongest_bragg_peak_of_the_cations": 0.297, "barriers_ev": {"electrons": null, "holes": 0.975}, "r2scan_gap_at_one_k_point_ev": 2.272, "largest_force_left_ev_angstrom": 0.073, "structure_from_learned_potential": {"lattice_angstrom": [[9.567, 5.524, 0.0], [-9.567, 5.524, 0.0], [0.0, 0.0, 46.764]], "sites_fractional": [["Ga", 0.0032, 0.4981, 0.6002], ["Ga", 0.1697, 0.8341, 0.6], ["Ga", 0.9979, 0.0014, 0.6024], ["Ga", 0.1674, 0.3294, 0.5991], ["Ga", 0.3336, 0.6636, 0.6014], ["Ga", 0.3334, 0.1683, 0.6025], ["Ga", 0.4977, 0.4946, 0.5988], ["Ga", 0.6654, 0.8361, 0.5982], ["Ga", 0.5, 0.9992, 0.6008], ["Ga", 0.6638, 0.3271, 0.6014], ["Ga", 0.8343, 0.6647, 0.5915], ["Ga", 0.8297, 0.1646, 0.5967], ["N", 0.1676, 0.666, 0.5867], ["N", 0.3343, 0.0021, 0.587], ["N", 0.1658, 0.1617, 0.5867], ["N", 0.3333, 0.4978, 0.5857], ["N", 0.497, 0.8318, 0.5862], ["N", 0.4999, 0.3301, 0.5864], ["N", 0.6664, 0.6655, 0.5861], ["N", 0.8343, 0.9985, 0.5852], ["N", 0.6627, 0.1642, 0.5851], ["N", 0.833, 0.4961, 0.5869], ["N", 0.0007, 0.8346, 0.5869], ["N", 0.0009, 0.3324, 0.5856], ["Ga", 0.1674, 0.6668, 0.5448], ["Ga", 0.3343, 0.0013, 0.5451], ["Ga", 0.1672, 0.1659, 0.545], ["Ga", 0.3328, 0.5, 0.5443], ["Ga", 0.4986, 0.8334, 0.5445], ["Ga", 0.4995, 0.3319, 0.5448], ["Ga", 0.6645, 0.6664, 0.5433], ["Ga", 0.8343, 0.9999, 0.544], ["Ga", 0.6654, 0.1658, 0.544], ["Ga", 0.8331, 0.4965, 0.5438], ["Ga", 0.0027, 0.8365, 0.544], ["Ga", 0.0008, 0.3334, 0.5441], ["N", 0.0, 0.5, 0.5308], ["N", 0.1667, 0.8333, 0.5308], ["N", 0.0, 0.0, 0.5308], ["N", 0.1667, 0.3333, 0.5308], ["N", 0.3333, 0.6667, 0.5308], ["N", 0.3333, 0.1667, 0.5308], ["N", 0.5, 0.5, 0.5308], ["N", 0.6667, 0.8333, 0.5308], ["N", 0.5, 0.0, 0.5308], ["N", 0.6667, 0.3333, 0.5308], ["N", 0.8333, 0.6667, 0.5308], ["N", 0.8333, 0.1667, 0.5308], ["Ga", 0.0, 0.5, 0.4889], ["Ga", 0.1667, 0.8333, 0.4889], ["Ga", 0.0, 0.0, 0.4889], ["Ga", 0.1667, 0.3333, 0.4889], ["Ga", 0.3333, 0.6667, 0.4889], ["Ga", 0.3333, 0.1667, 0.4889], ["Ga", 0.5, 0.5, 0.4889], ["Ga", 0.6667, 0.8333, 0.4889], ["Ga", 0.5, 0.0, 0.4889], ["Ga", 0.6667, 0.3333, 0.4889], ["Ga", 0.8333, 0.6667, 0.4889], ["Ga", 0.8333, 0.1667, 0.4889], ["N", 0.1667, 0.6667, 0.4752], ["N", 0.3333, 1.0, 0.4752], ["N", 0.1667, 0.1667, 0.4752], ["N", 0.3333, 0.5, 0.4752], ["N", 0.5, 0.8333, 0.4752], ["N", 0.5, 0.3333, 0.4752], ["N", 0.6667, 0.6667, 0.4752], ["N", 0.8333, 1.0, 0.4752], ["N", 0.6667, 0.1667, 0.4752], ["N", 0.8333, 0.5, 0.4752], ["N", 0.0, 0.8333, 0.4752], ["N", 1.0, 0.3333, 0.4752], ["Ga", 0.1667, 0.6667, 0.4334], ["Ga", 0.3333, 1.0, 0.4334], ["Ga", 0.1667, 0.1667, 0.4334], ["Ga", 0.3333, 0.5, 0.4334], ["Ga", 0.5, 0.8333, 0.4334], ["Ga", 0.5, 0.3333, 0.4334], ["Ga", 0.6667, 0.6667, 0.4334], ["Ga", 0.8333, 1.0, 0.4334], ["Ga", 0.6667, 0.1667, 0.4334], ["Ga", 0.8333, 0.5, 0.4334], ["Ga", 0.0, 0.8333, 0.4334], ["Ga", 1.0, 0.3333, 0.4334], ["N", 0.0, 0.5, 0.4197], ["N", 0.1667, 0.8333, 0.4197], ["N", 0.0, 0.0, 0.4197], ["N", 0.1667, 0.3333, 0.4197], ["N", 0.3333, 0.6667, 0.4197], ["N", 0.3333, 0.1667, 0.4197], ["N", 0.5, 0.5, 0.4197], ["N", 0.6667, 0.8333, 0.4197], ["N", 0.5, 0.0, 0.4197], ["N", 0.6667, 0.3333, 0.4197], ["N", 0.8333, 0.6667, 0.4197], ["N", 0.8333, 0.1667, 0.4197], ["Ga", 0.0, 0.5, 0.3778], ["Ga", 0.1667, 0.8333, 0.3778], ["Ga", 0.0, 0.0, 0.3778], ["Ga", 0.1667, 0.3333, 0.3778], ["Ga", 0.3333, 0.6667, 0.3778], ["Ga", 0.3333, 0.1667, 0.3778], ["Ga", 0.5, 0.5, 0.3778], ["Ga", 0.6667, 0.8333, 0.3778], ["Ga", 0.5, 0.0, 0.3778], ["Ga", 0.6667, 0.3333, 0.3778], ["Ga", 0.8333, 0.6667, 0.3778], ["Ga", 0.8333, 0.1667, 0.3778], ["N", 0.1667, 0.6667, 0.3641], ["N", 0.3333, 1.0, 0.3641], ["N", 0.1667, 0.1667, 0.3641], ["N", 0.3333, 0.5, 0.3641], ["N", 0.5, 0.8333, 0.3641], ["N", 0.5, 0.3333, 0.3641], ["N", 0.6667, 0.6667, 0.3641], ["N", 0.8333, 1.0, 0.3641], ["N", 0.6667, 0.1667, 0.3641], ["N", 0.8333, 0.5, 0.3641], ["N", 0.0, 0.8333, 0.3641], ["N", 1.0, 0.3333, 0.3641], ["H", 0.3333, 1.0, 0.3423], ["H", 0.1667, 0.1667, 0.3423], ["H", 0.3333, 0.5, 0.3423], ["H", 0.5, 0.8333, 0.3423], ["H", 0.6667, 0.6667, 0.3423], ["H", 0.6667, 0.1667, 0.3423], ["H", 0.8333, 0.5, 0.3423], ["H", 0.0, 0.8333, 0.3423], ["H", 1.0, 0.3333, 0.3423], ["Ga", 0.9975, 0.4989, 0.9985], ["Ga", 0.16, 0.8265, 0.0013], ["Ga", 0.9885, 0.9863, 0.0014], ["Ga", 0.1678, 0.3402, 0.9992], ["Ga", 0.332, 0.6689, 0.9996], ["Ga", 0.3386, 0.1646, 0.0006], ["Ga", 0.4979, 0.4982, 0.9985], ["Ga", 0.6646, 0.8318, 0.0001], ["Ga", 0.5009, 0.0032, 0.0022], ["Ga", 0.6678, 0.3335, 0.9996], ["Ga", 0.8285, 0.6628, 0.0007], ["Ga", 0.8321, 0.1617, 0.9989], ["N", 0.1635, 0.6619, 0.0139], ["N", 0.3293, 0.9961, 0.0145], ["N", 0.1644, 0.1646, 0.0109], ["N", 0.3336, 0.5008, 0.0134], ["N", 0.4988, 0.834, 0.0139], ["N", 0.5003, 0.3332, 0.0133], ["N", 0.6621, 0.6647, 0.0138], ["N", 0.8298, 0.9973, 0.0143], ["N", 0.6699, 0.169, 0.0141], ["N", 0.8328, 0.4982, 0.0138], ["N", 0.9953, 0.8274, 0.0151], ["N", 0.9979, 0.3306, 0.0127], ["Ga", 0.1661, 0.6653, 0.0555], ["Ga", 0.3327, 0.9994, 0.056], ["Ga", 0.1665, 0.1669, 0.0547], ["Ga", 0.3339, 0.5003, 0.0552], ["Ga", 0.4998, 0.833, 0.0556], ["Ga", 0.5007, 0.334, 0.0554], ["Ga", 0.666, 0.6664, 0.0554], ["Ga", 0.8323, 0.9999, 0.0558], ["Ga", 0.6678, 0.1677, 0.0556], ["Ga", 0.8339, 0.4999, 0.0554], ["Ga", 0.9994, 0.8323, 0.0562], ["Ga", 0.9996, 0.333, 0.0549], ["N", 0.0, 0.5, 0.0692], ["N", 0.1667, 0.8333, 0.0692], ["N", 0.0, 0.0, 0.0692], ["N", 0.1667, 0.3333, 0.0692], ["N", 0.3333, 0.6667, 0.0692], ["N", 0.3333, 0.1667, 0.0692], ["N", 0.5, 0.5, 0.0692], ["N", 0.6667, 0.8333, 0.0692], ["N", 0.5, 0.0, 0.0692], ["N", 0.6667, 0.3333, 0.0692], ["N", 0.8333, 0.6667, 0.0692], ["N", 0.8333, 0.1667, 0.0692], ["Ga", 0.0, 0.5, 0.1111], ["Ga", 0.1667, 0.8333, 0.1111], ["Ga", 0.0, 0.0, 0.1111], ["Ga", 0.1667, 0.3333, 0.1111], ["Ga", 0.3333, 0.6667, 0.1111], ["Ga", 0.3333, 0.1667, 0.1111], ["Ga", 0.5, 0.5, 0.1111], ["Ga", 0.6667, 0.8333, 0.1111], ["Ga", 0.5, 0.0, 0.1111], ["Ga", 0.6667, 0.3333, 0.1111], ["Ga", 0.8333, 0.6667, 0.1111], ["Ga", 0.8333, 0.1667, 0.1111], ["N", 0.1667, 0.6667, 0.1248], ["N", 0.3333, 1.0, 0.1248], ["N", 0.1667, 0.1667, 0.1248], ["N", 0.3333, 0.5, 0.1248], ["N", 0.5, 0.8333, 0.1248], ["N", 0.5, 0.3333, 0.1248], ["N", 0.6667, 0.6667, 0.1248], ["N", 0.8333, 1.0, 0.1248], ["N", 0.6667, 0.1667, 0.1248], ["N", 0.8333, 0.5, 0.1248], ["N", 0.0, 0.8333, 0.1248], ["N", 1.0, 0.3333, 0.1248], ["Ga", 0.1667, 0.6667, 0.1666], ["Ga", 0.3333, 1.0, 0.1666], ["Ga", 0.1667, 0.1667, 0.1666], ["Ga", 0.3333, 0.5, 0.1666], ["Ga", 0.5, 0.8333, 0.1666], ["Ga", 0.5, 0.3333, 0.1666], ["Ga", 0.6667, 0.6667, 0.1666], ["Ga", 0.8333, 1.0, 0.1666], ["Ga", 0.6667, 0.1667, 0.1666], ["Ga", 0.8333, 0.5, 0.1666], ["Ga", 0.0, 0.8333, 0.1666], ["Ga", 1.0, 0.3333, 0.1666], ["N", 0.0, 0.5, 0.1803], ["N", 0.1667, 0.8333, 0.1803], ["N", 0.0, 0.0, 0.1803], ["N", 0.1667, 0.3333, 0.1803], ["N", 0.3333, 0.6667, 0.1803], ["N", 0.3333, 0.1667, 0.1803], ["N", 0.5, 0.5, 0.1803], ["N", 0.6667, 0.8333, 0.1803], ["N", 0.5, 0.0, 0.1803], ["N", 0.6667, 0.3333, 0.1803], ["N", 0.8333, 0.6667, 0.1803], ["N", 0.8333, 0.1667, 0.1803], ["Ga", 0.0, 0.5, 0.2221], ["Ga", 0.1667, 0.8333, 0.2221], ["Ga", 0.0, 0.0, 0.2221], ["Ga", 0.1667, 0.3333, 0.2221], ["Ga", 0.3333, 0.6667, 0.2221], ["Ga", 0.3333, 0.1667, 0.2221], ["Ga", 0.5, 0.5, 0.2221], ["Ga", 0.6667, 0.8333, 0.2221], ["Ga", 0.5, 0.0, 0.2221], ["Ga", 0.6667, 0.3333, 0.2221], ["Ga", 0.8333, 0.6667, 0.2221], ["Ga", 0.8333, 0.1667, 0.2221], ["N", 0.1667, 0.6667, 0.2358], ["N", 0.3333, 1.0, 0.2358], ["N", 0.1667, 0.1667, 0.2358], ["N", 0.3333, 0.5, 0.2358], ["N", 0.5, 0.8333, 0.2358], ["N", 0.5, 0.3333, 0.2358], ["N", 0.6667, 0.6667, 0.2358], ["N", 0.8333, 1.0, 0.2358], ["N", 0.6667, 0.1667, 0.2358], ["N", 0.8333, 0.5, 0.2358], ["N", 0.0, 0.8333, 0.2358], ["N", 1.0, 0.3333, 0.2358], ["H", 0.3333, 1.0, 0.2576], ["H", 0.1667, 0.1667, 0.2576], ["H", 0.3333, 0.5, 0.2576], ["H", 0.5, 0.8333, 0.2576], ["H", 0.6667, 0.6667, 0.2576], ["H", 0.6667, 0.1667, 0.2576], ["H", 0.8333, 0.5, 0.2576], ["H", 0.0, 0.8333, 0.2576], ["H", 1.0, 0.3333, 0.2576], ["Mg", 0.4754, 0.5569, 0.7147], ["O", 0.4598, 0.5046, 0.8013], ["O", 0.3905, 0.04, 0.9119], ["Mg", 0.6627, 0.3502, 0.7414], ["Mg", 0.3329, 0.477, 0.6551], ["O", 0.4695, 0.9084, 0.7421], ["O", 0.9687, 0.4991, 0.8553], ["O", 0.8148, 0.1428, 0.9589], ["O", 0.8047, 0.306, 0.9037], ["Mg", 0.8703, 0.7765, 0.8232], ["Mg", 0.1687, 0.509, 0.9436], ["La", 0.9956, 0.2293, 0.773], ["O", 0.2823, 0.7864, 0.8622], ["O", 0.988, 0.9825, 0.9614], ["Mg", 0.6662, 0.5044, 0.9406], ["O", 0.925, 0.9279, 0.9041], ["La", 0.1254, 0.4453, 0.7133], ["O", 0.1835, 0.4845, 0.9017], ["Mg", 0.8159, 0.0059, 0.6554], ["O", 0.5002, 0.0305, 0.9632], ["O", 0.3274, 0.0163, 0.6965], ["O", 0.53, 0.6818, 0.7506], ["Mg", 0.8289, 0.3202, 0.9449], ["La", 0.9507, 0.914, 0.7508], ["O", 0.815, 0.0355, 0.7468], ["La", 0.3404, 0.3802, 0.9133], ["O", 0.228, 0.4028, 0.7528], ["Mg", 0.6581, 0.6013, 0.7606], ["O", 0.7106, 0.4432, 0.7804], ["O", 0.1593, 0.8836, 0.7595], ["Mg", 0.7399, 0.1239, 0.8835], ["O", 0.5142, 0.2932, 0.8339], ["La", 0.3258, 0.251, 0.7503], ["O", 0.1166, 0.127, 0.7308], ["Mg", 0.013, 0.0306, 0.8682], ["Mg", 0.67, 0.1565, 0.6597], ["O", 0.6046, 0.0616, 0.8506], ["O", 0.6247, 0.696, 0.6898], ["O", 0.5076, 0.499, 0.6382], ["Mg", 0.1664, 0.8672, 0.7174], ["O", 0.5954, 0.906, 0.8021], ["O", 0.9812, 0.0034, 0.6414], ["O", 0.4968, 0.1756, 0.7568], ["La", 0.7193, 0.4347, 0.8744], ["O", 0.7179, 0.6107, 0.8433], ["O", 0.8414, 0.6708, 0.7398], ["Mg", 0.7616, 0.0384, 0.8294], ["O", 0.6565, 0.3071, 0.64], ["O", 0.8383, 0.9214, 0.8427], ["O", 0.5026, 0.5043, 0.9588], ["Mg", 0.3294, 0.8747, 0.7732], ["O", 0.1434, 0.389, 0.8119], ["La", 0.5476, 0.3612, 0.6742], ["O", 0.3346, 0.6639, 0.9604], ["O", 0.818, 0.6593, 0.962], ["Mg", 0.5064, 0.2066, 0.9371], ["O", 0.3283, 0.1525, 0.9598], ["Mg", 0.1661, 0.9426, 0.8057], ["Mg", 0.6167, 0.475, 0.8131], ["La", 0.0164, 0.6648, 0.6669], ["O", 0.4702, 0.6209, 0.9057], ["O", 0.3588, 0.9663, 0.8108], ["Mg", 0.8449, 0.985, 0.9365], ["O", 0.1648, 0.3252, 0.6385], ["Mg", 0.5025, 0.6734, 0.946], ["Mg", 0.9944, 0.3851, 0.8865], ["Mg", 0.8079, 0.1627, 0.7142], ["O", 0.3451, 0.6244, 0.7026], ["O", 0.6938, 0.9679, 0.9084], ["O", 0.0167, 0.7336, 0.8078], ["O", 0.4971, 0.9981, 0.6408], ["La", 0.9786, 0.7784, 0.9292], ["O", 0.2242, 0.2016, 0.8744], ["La", 0.2863, 0.3012, 0.8298], ["Mg", 0.0912, 0.7068, 0.8453], ["Mg", 0.4553, 0.8675, 0.8347], ["O", 0.489, 0.714, 0.8484], ["O", 0.6615, 0.8443, 0.9603], ["O", 0.9986, 0.8705, 0.7004], ["Mg", 0.9712, 0.3478, 0.8324], ["O", 0.6954, 0.0213, 0.6848], ["Mg", 0.5892, 0.7208, 0.8122], ["La", 0.5926, 0.1724, 0.8028], ["O", 0.0997, 0.6603, 0.7131], ["La", 0.1404, 0.1317, 0.6784], ["O", 0.6716, 0.3398, 0.9596], ["O", 0.7753, 0.6133, 0.9048], ["La", 0.4947, 0.8144, 0.6737], ["O", 0.179, 0.3364, 0.9579], ["O", 0.9957, 0.4827, 0.9591], ["O", 0.9828, 0.2412, 0.688], ["Mg", 0.2969, 0.5277, 0.7863], ["O", 0.785, 0.5988, 0.6664], ["O", 0.2469, 0.6667, 0.7723], ["Mg", 0.9925, 0.3141, 0.6497], ["O", 0.925, 0.3549, 0.7436], ["O", 0.5557, 0.4412, 0.7288], ["La", 0.6898, 0.7658, 0.8811], ["La", 0.3413, 0.0347, 0.867], ["O", 0.7594, 0.7624, 0.7883], ["O", 0.1715, 0.8426, 0.6391], ["Mg", 0.8011, 0.7062, 0.7014], ["Mg", 0.6243, 0.989, 0.9445], ["O", 0.3351, 0.1703, 0.6424], ["Mg", 0.669, 0.6696, 0.6512], ["O", 0.1046, 0.9158, 0.8502], ["O", 0.6716, 0.8333, 0.6373], ["O", 0.0024, 0.4871, 0.6396], ["Mg", 0.3738, 0.7088, 0.7399], ["O", 0.9263, 0.2067, 0.863], ["O", 0.1508, 0.8202, 0.9622], ["O", 0.3343, 0.3711, 0.6904], ["O", 0.1766, 0.1287, 0.7949], ["O", 0.8219, 0.1636, 0.6356], ["Mg", 0.3337, 0.0026, 0.6548], ["Mg", 0.4909, 0.0714, 0.722], ["Mg", 0.3401, 0.655, 0.8795], ["Mg", 0.156, 0.1534, 0.9599], ["O", 0.5344, 0.3552, 0.9096], ["O", 0.6576, 0.237, 0.7042], ["Mg", 0.318, 0.9623, 0.9484], ["La", 0.9877, 0.6078, 0.7656], ["O", 0.8302, 0.214, 0.8059], ["Mg", 0.6303, 0.8883, 0.7611], ["O", 0.344, 0.6493, 0.64]]}, "structure_after_r2scan": {"lattice_angstrom": [[9.567, 5.524, 0.0], [-9.567, 5.524, 0.0], [0.0, 0.0, 46.764]], "sites_fractional": [["Ga", 0.0045, 0.5014, 0.6004], ["Ga", 0.172, 0.837, 0.6001], ["Ga", 0.9992, 0.0041, 0.6024], ["Ga", 0.169, 0.3321, 0.5995], ["Ga", 0.335, 0.6658, 0.6017], ["Ga", 0.3346, 0.171, 0.6027], ["Ga", 0.4995, 0.4972, 0.599], ["Ga", 0.6669, 0.8393, 0.598], ["Ga", 0.5018, 0.0017, 0.6007], ["Ga", 0.6647, 0.3293, 0.6015], ["Ga", 0.8355, 0.6668, 0.5921], ["Ga", 0.8317, 0.1678, 0.597], ["N", 0.1693, 0.6686, 0.5867], ["N", 0.3361, 0.005, 0.5869], ["N", 0.1673, 0.1646, 0.5868], ["N", 0.335, 0.5002, 0.5859], ["N", 0.4979, 0.8339, 0.5861], ["N", 0.5012, 0.3325, 0.5864], ["N", 0.6678, 0.6682, 0.5861], ["N", 0.8358, 0.0018, 0.5851], ["N", 0.6647, 0.1667, 0.5852], ["N", 0.8338, 0.4979, 0.5867], ["N", 0.0021, 0.8369, 0.587], ["N", 0.0028, 0.3355, 0.5857], ["Ga", 0.1677, 0.667, 0.545], ["Ga", 0.3347, 0.0019, 0.5452], ["Ga", 0.1674, 0.1665, 0.5452], ["Ga", 0.3329, 0.5002, 0.5446], ["Ga", 0.4986, 0.8336, 0.5447], ["Ga", 0.4995, 0.332, 0.545], ["Ga", 0.6648, 0.6667, 0.5436], ["Ga", 0.8345, 0.0006, 0.5441], ["Ga", 0.6654, 0.1661, 0.5443], ["Ga", 0.8331, 0.4969, 0.5441], ["Ga", 0.0028, 0.8367, 0.5442], ["Ga", 0.0011, 0.3338, 0.5443], ["N", 0.0, 0.5, 0.5308], ["N", 0.1667, 0.8333, 0.5308], ["N", 0.0, 0.0, 0.5308], ["N", 0.1667, 0.3333, 0.5308], ["N", 0.3333, 0.6667, 0.5308], ["N", 0.3333, 0.1667, 0.5308], ["N", 0.5, 0.5, 0.5308], ["N", 0.6667, 0.8333, 0.5308], ["N", 0.5, 0.0, 0.5308], ["N", 0.6667, 0.3333, 0.5308], ["N", 0.8333, 0.6667, 0.5308], ["N", 0.8333, 0.1667, 0.5308], ["Ga", 0.0, 0.5, 0.4889], ["Ga", 0.1667, 0.8333, 0.4889], ["Ga", 0.0, 0.0, 0.4889], ["Ga", 0.1667, 0.3333, 0.4889], ["Ga", 0.3333, 0.6667, 0.4889], ["Ga", 0.3333, 0.1667, 0.4889], ["Ga", 0.5, 0.5, 0.4889], ["Ga", 0.6667, 0.8333, 0.4889], ["Ga", 0.5, 0.0, 0.4889], ["Ga", 0.6667, 0.3333, 0.4889], ["Ga", 0.8333, 0.6667, 0.4889], ["Ga", 0.8333, 0.1667, 0.4889], ["N", 0.1667, 0.6667, 0.4752], ["N", 0.3333, 1.0, 0.4752], ["N", 0.1667, 0.1667, 0.4752], ["N", 0.3333, 0.5, 0.4752], ["N", 0.5, 0.8333, 0.4752], ["N", 0.5, 0.3333, 0.4752], ["N", 0.6667, 0.6667, 0.4752], ["N", 0.8333, 1.0, 0.4752], ["N", 0.6667, 0.1667, 0.4752], ["N", 0.8333, 0.5, 0.4752], ["N", 0.0, 0.8333, 0.4752], ["N", 1.0, 0.3333, 0.4752], ["Ga", 0.1667, 0.6667, 0.4334], ["Ga", 0.3333, 1.0, 0.4334], ["Ga", 0.1667, 0.1667, 0.4334], ["Ga", 0.3333, 0.5, 0.4334], ["Ga", 0.5, 0.8333, 0.4334], ["Ga", 0.5, 0.3333, 0.4334], ["Ga", 0.6667, 0.6667, 0.4334], ["Ga", 0.8333, 1.0, 0.4334], ["Ga", 0.6667, 0.1667, 0.4334], ["Ga", 0.8333, 0.5, 0.4334], ["Ga", 0.0, 0.8333, 0.4334], ["Ga", 1.0, 0.3333, 0.4334], ["N", 0.0, 0.5, 0.4197], ["N", 0.1667, 0.8333, 0.4197], ["N", 0.0, 0.0, 0.4197], ["N", 0.1667, 0.3333, 0.4197], ["N", 0.3333, 0.6667, 0.4197], ["N", 0.3333, 0.1667, 0.4197], ["N", 0.5, 0.5, 0.4197], ["N", 0.6667, 0.8333, 0.4197], ["N", 0.5, 0.0, 0.4197], ["N", 0.6667, 0.3333, 0.4197], ["N", 0.8333, 0.6667, 0.4197], ["N", 0.8333, 0.1667, 0.4197], ["Ga", 0.0, 0.5, 0.3778], ["Ga", 0.1667, 0.8333, 0.3778], ["Ga", 0.0, 0.0, 0.3778], ["Ga", 0.1667, 0.3333, 0.3778], ["Ga", 0.3333, 0.6667, 0.3778], ["Ga", 0.3333, 0.1667, 0.3778], ["Ga", 0.5, 0.5, 0.3778], ["Ga", 0.6667, 0.8333, 0.3778], ["Ga", 0.5, 0.0, 0.3778], ["Ga", 0.6667, 0.3333, 0.3778], ["Ga", 0.8333, 0.6667, 0.3778], ["Ga", 0.8333, 0.1667, 0.3778], ["N", 0.1667, 0.6667, 0.3641], ["N", 0.3333, 1.0, 0.3641], ["N", 0.1667, 0.1667, 0.3641], ["N", 0.3333, 0.5, 0.3641], ["N", 0.5, 0.8333, 0.3641], ["N", 0.5, 0.3333, 0.3641], ["N", 0.6667, 0.6667, 0.3641], ["N", 0.8333, 1.0, 0.3641], ["N", 0.6667, 0.1667, 0.3641], ["N", 0.8333, 0.5, 0.3641], ["N", 0.0, 0.8333, 0.3641], ["N", 1.0, 0.3333, 0.3641], ["H", 0.3333, 1.0, 0.3423], ["H", 0.1667, 0.1667, 0.3423], ["H", 0.3333, 0.5, 0.3423], ["H", 0.5, 0.8333, 0.3423], ["H", 0.6667, 0.6667, 0.3423], ["H", 0.6667, 0.1667, 0.3423], ["H", 0.8333, 0.5, 0.3423], ["H", 0.0, 0.8333, 0.3423], ["H", 1.0, 0.3333, 0.3423], ["Ga", 0.9992, 0.502, 0.9991], ["Ga", 0.1617, 0.8291, 0.0011], ["Ga", 0.9914, 0.9909, 0.0019], ["Ga", 0.1693, 0.3431, 0.9991], ["Ga", 0.3343, 0.6722, 0.0], ["Ga", 0.3398, 0.1672, 0.0007], ["Ga", 0.4997, 0.5014, 0.9987], ["Ga", 0.6677, 0.8358, 0.0], ["Ga", 0.5022, 0.0055, 0.0023], ["Ga", 0.6687, 0.3362, 0.9997], ["Ga", 0.8302, 0.6655, 0.0009], ["Ga", 0.8339, 0.1656, 0.9992], ["N", 0.1655, 0.6652, 0.0141], ["N", 0.3307, 0.9987, 0.0146], ["N", 0.1667, 0.1682, 0.0112], ["N", 0.3349, 0.5032, 0.0136], ["N", 0.5013, 0.837, 0.014], ["N", 0.5016, 0.3359, 0.0134], ["N", 0.6639, 0.6679, 0.014], ["N", 0.8318, 0.0009, 0.0145], ["N", 0.6711, 0.1717, 0.0142], ["N", 0.834, 0.5005, 0.014], ["N", 0.9973, 0.8306, 0.0151], ["N", 0.0, 0.3334, 0.013], ["Ga", 0.1664, 0.6659, 0.0555], ["Ga", 0.3327, 0.9996, 0.0559], ["Ga", 0.1668, 0.1676, 0.0547], ["Ga", 0.3339, 0.5005, 0.0551], ["Ga", 0.5001, 0.8334, 0.0555], ["Ga", 0.5009, 0.3344, 0.0553], ["Ga", 0.666, 0.6668, 0.0553], ["Ga", 0.8324, 0.0002, 0.0558], ["Ga", 0.6681, 0.1681, 0.0556], ["Ga", 0.8338, 0.5, 0.0554], ["Ga", 0.9995, 0.8324, 0.0562], ["Ga", 0.9999, 0.3334, 0.0549], ["N", 0.0, 0.5, 0.0692], ["N", 0.1667, 0.8333, 0.0692], ["N", 0.0, 0.0, 0.0692], ["N", 0.1667, 0.3333, 0.0692], ["N", 0.3333, 0.6667, 0.0692], ["N", 0.3333, 0.1667, 0.0692], ["N", 0.5, 0.5, 0.0692], ["N", 0.6667, 0.8333, 0.0692], ["N", 0.5, 0.0, 0.0692], ["N", 0.6667, 0.3333, 0.0692], ["N", 0.8333, 0.6667, 0.0692], ["N", 0.8333, 0.1667, 0.0692], ["Ga", 0.0, 0.5, 0.1111], ["Ga", 0.1667, 0.8333, 0.1111], ["Ga", 0.0, 0.0, 0.1111], ["Ga", 0.1667, 0.3333, 0.1111], ["Ga", 0.3333, 0.6667, 0.1111], ["Ga", 0.3333, 0.1667, 0.1111], ["Ga", 0.5, 0.5, 0.1111], ["Ga", 0.6667, 0.8333, 0.1111], ["Ga", 0.5, 0.0, 0.1111], ["Ga", 0.6667, 0.3333, 0.1111], ["Ga", 0.8333, 0.6667, 0.1111], ["Ga", 0.8333, 0.1667, 0.1111], ["N", 0.1667, 0.6667, 0.1248], ["N", 0.3333, 1.0, 0.1248], ["N", 0.1667, 0.1667, 0.1248], ["N", 0.3333, 0.5, 0.1248], ["N", 0.5, 0.8333, 0.1248], ["N", 0.5, 0.3333, 0.1248], ["N", 0.6667, 0.6667, 0.1248], ["N", 0.8333, 1.0, 0.1248], ["N", 0.6667, 0.1667, 0.1248], ["N", 0.8333, 0.5, 0.1248], ["N", 0.0, 0.8333, 0.1248], ["N", 1.0, 0.3333, 0.1248], ["Ga", 0.1667, 0.6667, 0.1666], ["Ga", 0.3333, 1.0, 0.1666], ["Ga", 0.1667, 0.1667, 0.1666], ["Ga", 0.3333, 0.5, 0.1666], ["Ga", 0.5, 0.8333, 0.1666], ["Ga", 0.5, 0.3333, 0.1666], ["Ga", 0.6667, 0.6667, 0.1666], ["Ga", 0.8333, 1.0, 0.1666], ["Ga", 0.6667, 0.1667, 0.1666], ["Ga", 0.8333, 0.5, 0.1666], ["Ga", 0.0, 0.8333, 0.1666], ["Ga", 1.0, 0.3333, 0.1666], ["N", 0.0, 0.5, 0.1803], ["N", 0.1667, 0.8333, 0.1803], ["N", 0.0, 0.0, 0.1803], ["N", 0.1667, 0.3333, 0.1803], ["N", 0.3333, 0.6667, 0.1803], ["N", 0.3333, 0.1667, 0.1803], ["N", 0.5, 0.5, 0.1803], ["N", 0.6667, 0.8333, 0.1803], ["N", 0.5, 0.0, 0.1803], ["N", 0.6667, 0.3333, 0.1803], ["N", 0.8333, 0.6667, 0.1803], ["N", 0.8333, 0.1667, 0.1803], ["Ga", 0.0, 0.5, 0.2221], ["Ga", 0.1667, 0.8333, 0.2221], ["Ga", 0.0, 0.0, 0.2221], ["Ga", 0.1667, 0.3333, 0.2221], ["Ga", 0.3333, 0.6667, 0.2221], ["Ga", 0.3333, 0.1667, 0.2221], ["Ga", 0.5, 0.5, 0.2221], ["Ga", 0.6667, 0.8333, 0.2221], ["Ga", 0.5, 0.0, 0.2221], ["Ga", 0.6667, 0.3333, 0.2221], ["Ga", 0.8333, 0.6667, 0.2221], ["Ga", 0.8333, 0.1667, 0.2221], ["N", 0.1667, 0.6667, 0.2358], ["N", 0.3333, 1.0, 0.2358], ["N", 0.1667, 0.1667, 0.2358], ["N", 0.3333, 0.5, 0.2358], ["N", 0.5, 0.8333, 0.2358], ["N", 0.5, 0.3333, 0.2358], ["N", 0.6667, 0.6667, 0.2358], ["N", 0.8333, 1.0, 0.2358], ["N", 0.6667, 0.1667, 0.2358], ["N", 0.8333, 0.5, 0.2358], ["N", 0.0, 0.8333, 0.2358], ["N", 1.0, 0.3333, 0.2358], ["H", 0.3333, 1.0, 0.2576], ["H", 0.1667, 0.1667, 0.2576], ["H", 0.3333, 0.5, 0.2576], ["H", 0.5, 0.8333, 0.2576], ["H", 0.6667, 0.6667, 0.2576], ["H", 0.6667, 0.1667, 0.2576], ["H", 0.8333, 0.5, 0.2576], ["H", 0.0, 0.8333, 0.2576], ["H", 1.0, 0.3333, 0.2576], ["Mg", 0.4867, 0.5729, 0.7152], ["O", 0.4646, 0.52, 0.8026], ["O", 0.395, 0.049, 0.9119], ["Mg", 0.6766, 0.3673, 0.7421], ["Mg", 0.3384, 0.4822, 0.6553], ["O", 0.4867, 0.9276, 0.7443], ["O", 0.9756, 0.5187, 0.856], ["O", 0.8177, 0.151, 0.9592], ["O", 0.8108, 0.3241, 0.9041], ["Mg", 0.8776, 0.7959, 0.8233], ["Mg", 0.1724, 0.5181, 0.9441], ["La", 0.0028, 0.249, 0.7734], ["O", 0.2916, 0.8037, 0.8621], ["O", 0.9899, 0.9903, 0.9622], ["Mg", 0.6695, 0.5118, 0.9404], ["O", 0.9405, 0.9512, 0.9052], ["La", 0.132, 0.4644, 0.7144], ["O", 0.1906, 0.5046, 0.9023], ["Mg", 0.8179, 0.0106, 0.6554], ["O", 0.5018, 0.0332, 0.9636], ["O", 0.3425, 0.0205, 0.6964], ["O", 0.5427, 0.6966, 0.7512], ["Mg", 0.8316, 0.3286, 0.9452], ["La", 0.9669, 0.9351, 0.7508], ["O", 0.8271, 0.0542, 0.7472], ["La", 0.3455, 0.3946, 0.9129], ["O", 0.2348, 0.4188, 0.7538], ["Mg", 0.6728, 0.6211, 0.761], ["O", 0.7207, 0.4653, 0.7808], ["O", 0.1706, 0.9001, 0.7593], ["Mg", 0.7496, 0.1424, 0.8841], ["O", 0.5253, 0.3097, 0.8347], ["La", 0.338, 0.2715, 0.75], ["O", 0.1324, 0.1427, 0.7292], ["Mg", 0.0247, 0.052, 0.8689], ["Mg", 0.6742, 0.1635, 0.6597], ["O", 0.6132, 0.0813, 0.8516], ["O", 0.6322, 0.7102, 0.6896], ["O", 0.5123, 0.5053, 0.6382], ["Mg", 0.1762, 0.8801, 0.7172], ["O", 0.6044, 0.9233, 0.8034], ["O", 0.9836, 0.0101, 0.6412], ["O", 0.507, 0.1938, 0.757], ["La", 0.726, 0.4515, 0.8739], ["O", 0.7227, 0.6297, 0.8431], ["O", 0.8528, 0.6924, 0.7399], ["Mg", 0.7688, 0.0542, 0.8302], ["O", 0.6587, 0.3125, 0.6401], ["O", 0.8472, 0.9393, 0.8442], ["O", 0.5067, 0.5118, 0.9592], ["Mg", 0.3392, 0.8919, 0.7738], ["O", 0.1513, 0.4076, 0.8131], ["La", 0.5591, 0.3741, 0.6754], ["O", 0.3389, 0.6703, 0.961], ["O", 0.8206, 0.6626, 0.9625], ["Mg", 0.5079, 0.2155, 0.9369], ["O", 0.3306, 0.1564, 0.9601], ["Mg", 0.1755, 0.9619, 0.8061], ["Mg", 0.6221, 0.4902, 0.8134], ["La", 0.0202, 0.6739, 0.6673], ["O", 0.4778, 0.6348, 0.9061], ["O", 0.369, 0.9856, 0.8111], ["Mg", 0.8534, 0.0036, 0.9369], ["O", 0.1685, 0.3323, 0.6388], ["Mg", 0.5076, 0.6816, 0.9465], ["Mg", 0.0019, 0.405, 0.8872], ["Mg", 0.8134, 0.1708, 0.7139], ["O", 0.3547, 0.6406, 0.7043], ["O", 0.7027, 0.9842, 0.9084], ["O", 0.0246, 0.7539, 0.8085], ["O", 0.502, 0.0047, 0.6404], ["La", 0.9792, 0.7925, 0.9301], ["O", 0.2346, 0.2246, 0.8749], ["La", 0.2891, 0.313, 0.8292], ["Mg", 0.1013, 0.7269, 0.8457], ["Mg", 0.4643, 0.885, 0.8355], ["O", 0.5014, 0.7357, 0.8498], ["O", 0.6668, 0.8528, 0.9604], ["O", 0.0107, 0.8849, 0.6992], ["Mg", 0.9794, 0.366, 0.8333], ["O", 0.7002, 0.0299, 0.6849], ["Mg", 0.5979, 0.7367, 0.8136], ["La", 0.6014, 0.1871, 0.8029], ["O", 0.1049, 0.6734, 0.7128], ["La", 0.1461, 0.1426, 0.6782], ["O", 0.6728, 0.3452, 0.9599], ["O", 0.7795, 0.6289, 0.905], ["La", 0.4988, 0.823, 0.6737], ["O", 0.1811, 0.3416, 0.9579], ["O", 0.9989, 0.4861, 0.96], ["O", 0.9894, 0.2569, 0.689], ["Mg", 0.3033, 0.5443, 0.7872], ["O", 0.7892, 0.6089, 0.6667], ["O", 0.257, 0.6844, 0.7727], ["Mg", 0.9968, 0.3233, 0.6503], ["O", 0.9338, 0.3823, 0.7457], ["O", 0.57, 0.4587, 0.7288], ["La", 0.6983, 0.7837, 0.8815], ["La", 0.3568, 0.0592, 0.8667], ["O", 0.7691, 0.7879, 0.7884], ["O", 0.178, 0.8487, 0.639], ["Mg", 0.8106, 0.7241, 0.7013], ["Mg", 0.6277, 0.9964, 0.9444], ["O", 0.3366, 0.1755, 0.6425], ["Mg", 0.672, 0.6775, 0.6511], ["O", 0.1224, 0.9463, 0.8499], ["O", 0.6744, 0.8405, 0.6369], ["O", 0.0048, 0.4949, 0.6396], ["Mg", 0.3904, 0.7281, 0.7413], ["O", 0.9374, 0.2266, 0.8641], ["O", 0.1535, 0.8255, 0.9622], ["O", 0.3461, 0.3836, 0.691], ["O", 0.1761, 0.1428, 0.7937], ["O", 0.8272, 0.1707, 0.6359], ["Mg", 0.3395, 0.01, 0.6548], ["Mg", 0.5024, 0.0848, 0.7228], ["Mg", 0.3489, 0.6741, 0.8802], ["Mg", 0.1595, 0.1584, 0.9589], ["O", 0.5385, 0.3653, 0.9095], ["O", 0.6682, 0.251, 0.7046], ["Mg", 0.3218, 0.9662, 0.9478], ["La", 0.9955, 0.6254, 0.7661], ["O", 0.8384, 0.2307, 0.807], ["Mg", 0.6468, 0.9034, 0.763], ["O", 0.3479, 0.6537, 0.6402]]}, "definitions": "The barrier for holes is the channel's valence edge less the insulator's, and that for electrons is the insulator's conduction edge less the channel's. By our own rule, the glass's valence edge passes over one filled level for every 20 anions, which in oxides usually puts it 0.2 to 0.7 eV under the highest, and with nitrogen can put it further. Its conduction edge passes over up to as many empty levels that are spread over fewer than ten atoms.", "run_times": ["r²SCAN and HSE06 on the channel's crystal (4 atoms): 11 s on 16 vCPUs (Intel Xeon).", "melt, quench and vibrations of the glass with PET-MAD, 6 runs (114 atoms): 1,351 to 1,488 s each on 4 vCPUs (Intel Xeon).", "r²SCAN relaxation of the glass in the DFT code, 6 runs (114 atoms): 117 to 315 s each on 16 vCPUs (AMD EPYC, Intel Xeon).", "levels of the glass in the DFT code, once with HSE06 and twice with dielectric-dependent PBE0, 6 runs (114 atoms): 293 to 577 s each on 16 vCPUs (AMD EPYC, Intel Xeon).", "melt and quench of the insulator on the channel with PET-MAD, 10 runs (293 atoms): 881 to 1,518 s each on 16 vCPUs (AMD EPYC, Intel Xeon).", "r²SCAN relaxation of the stack in the DFT code, 10 runs (383 atoms): 364 to 994 s each on 16 vCPUs (AMD EPYC, Intel Xeon)."]}